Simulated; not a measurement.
{"formula": "Ni9O10", "space_group": "P-1", "property": "dielectric response", "method": {"name": "r²SCAN+U (U = 2.4 eV on Ni) finite displacements for the vibrations and the Born charges, by forces and Berry phases, and HSE06 perturbation theory for the electronic permittivity, at 0 K, in its magnetic order", "program": "dft", "known_error": "In our tests of this method on magnetic insulators in which HSE06 gave a value, most of them with a U, the electronic permittivity was typically 5% from the measured one (12 crystals, whose mean errors reached 10%), and the static one typically 7% (15, many measured at room temperature, whose mean errors reached 21%)."}, "notes": ["Perturbation theory here doesn't take r²SCAN with spin, so the electronic permittivity is HSE06's, on the same structure.", "The indices and the reflectance, at normal incidence, hold well below the gap and above the vibrations, and the polarisability is by Clausius and Mossotti's relation. A single permittivity is a mean over directions, and the single index and the reflectance follow from the mean electronic permittivity. The principal indices are listed lowest first, and the birefringence is their spread.", "Tensors have x along a and y in the plane of a and b, and a Born tensor is that of the atom at its site's listed position, with a row for each direction of the field. An element's sites are numbered in the structure's order.", "The listed frequencies are harmonic, at Γ and transverse, with each degenerate set given once. Stability away from Γ wasn't calculated.", "The remaining notes are on the crystal's structure and ground state.", "In our tests on oxides of divalent Mn or Ni, the gap in r²SCAN with a U was mostly too narrow, by up to 1.8 eV.", "r²SCAN+U can choose the wrong magnetic order, or give one to a crystal that really has none."], "caution": "Some of these results are doubtful; see the notes after them.", "structure": {"cell": {"a": 5.072, "b": 5.848, "c": 6.625, "alpha": 102.81, "beta": 98.16, "gamma": 106.9}, "sites": [["Ni", "1a", 0, 0, 0], ["Ni", "2i", 0.1989, 0.8934, 0.392], ["Ni", "2i", 0.2031, 0.4035, 0.3935], ["Ni", "2i", 0.39, 0.7949, 0.7991], ["Ni", "2i", 0.4024, 0.3036, 0.8047], ["O", "2i", 0.1105, 0.9421, 0.7017], ["O", "2i", 0.1192, 0.4616, 0.6889], ["O", "2i", 0.3277, 0.8868, 0.1137], ["O", "2i", 0.3316, 0.3349, 0.1085], ["O", "2i", 0.4974, 0.2462, 0.5053]], "relaxed_in": "r²SCAN+U (U = 2.4 eV on Ni)", "starting_structure": "a calculated one from the Materials Project"}, "values": {"static_permittivity": 12.1, "electronic_permittivity": 5.87, "ionic_permittivity": 6.2, "refractive_index": 2.42, "principal_refractive_indices": [2.315, 2.451, 2.499], "birefringence": 0.184, "reflectance_below_the_gap": 0.173, "electronic_polarisability_Å3_per_formula_unit": 26.4, "static_permittivity_tensor": [[12.1, -0.1, 0.1], [-0.1, 12.4, 0.3], [0.1, 0.3, 11.8]], "electronic_permittivity_tensor": [[5.88, -0.04, 0.27], [-0.04, 6.15, 0.24], [0.27, 0.24, 5.59]], "born_charges_e": [{"site": "Ni1", "mean": 2.21, "tensor": [[2.93, 0.51, 0.25], [0.54, 1.35, 0.23], [0.35, 0.2, 2.35]]}, {"site": "Ni2", "mean": 2.36, "tensor": [[2.54, 0.09, 0.03], [0.19, 2.53, -0.38], [0.18, -0.08, 2.02]]}, {"site": "Ni3", "mean": 2.1, "tensor": [[2.41, 0.08, 0.01], [-0.02, 1.95, 0.28], [0.09, 0.2, 1.94]]}, {"site": "Ni4", "mean": 2.26, "tensor": [[2.18, -0.11, 0.15], [-0.12, 2.22, 0.38], [0, 0.2, 2.39]]}, {"site": "Ni5", "mean": 2.28, "tensor": [[1.56, -0.39, -0.06], [-0.38, 3.08, -0.24], [-0.19, -0.16, 2.2]]}, {"site": "O1", "mean": -2.35, "tensor": [[-2.72, 0.29, -0.26], [0.31, -2.18, 0.14], [-0.18, 0.1, -2.16]]}, {"site": "O2", "mean": -2.18, "tensor": [[-2.25, -0.29, -0.38], [-0.21, -2.82, -0.29], [-0.5, -0.43, -1.46]]}, {"site": "O3", "mean": -1.76, "tensor": [[-1.62, 0.08, 0.21], [-0.09, -1.69, -0.06], [0.11, 0.02, -1.97]]}, {"site": "O4", "mean": -1.75, "tensor": [[-1.54, -0.01, 0.05], [0.07, -1.75, -0.03], [0.18, 0, -1.96]]}, {"site": "O5", "mean": -2.08, "tensor": [[-2.03, -0.01, 0.13], [-0.01, -2.03, 0.09], [0.14, 0.05, -2.18]]}], "infrared_active_frequencies_cm-1": [156, 189, 197, 203, 212, 212, 237, 244, 256, 275, 303, 319, 354, 369, 373, 387, 397, 410, 421, 435, 466, 474, 498, 524, 532, 539, 549], "permittivity_that_each_adds": [0.02, 0.04, 0.05, 0.02, 0.03, 0.03, 0.04, 0.01, 0.02, 0.19, 0.36, 0.48, 1.57, 0.35, 0.03, 0.16, 0.23, 0.49, 0.49, 0.11, 0.26, 0.55, 0.13, 0.24, 0.15, 0.05, 0.09], "other_optical_frequencies_cm-1": [168, 175, 192, 198, 207, 212, 216, 234, 258, 279, 301, 305, 344, 366, 378, 394, 398, 426, 431, 455, 469, 492, 508, 524, 542, 554, 561], "highest_polar_longitudinal_frequency_cm-1": 626}, "ground_state": {"method": "r²SCAN+U", "program": "dft", "energy_above_hull_meV_per_atom": 42, "magnetic_order": "antiferromagnetic"}, "notes_on_the_results": {"notes": ["Of the 6.20 that the ions add to the mean permittivity, 1.57 comes from the vibration at 354 cm⁻¹ (kinetic energy 84% O and 16% Ni) and 0.55 from that at 474 cm⁻¹ (85% O and 15% Ni). The lowest vibration that adds 0.1 or more is at 275 cm⁻¹ (84% Ni and 16% O), and adds 0.19. The polar vibrations' mean frequency, weighted by what each adds and taken over inverse squares, is 366 cm⁻¹.", "The lowest optical vibration's kinetic energy is 89% Ni and 11% O, and the highest one's 99% O.", "Where the gap without exact exchange is narrow or closed, as it is here, HSE06's electronic permittivity can be far off.", "Whether it has a gap depends on its magnetic state, since it is a metal in at least one other that was tried.", "The structure's symmetry forbids piezoelectricity.", "For comparison, the crystal was relaxed again and calculated wholly in PBEsol, with a U of 6.2 eV on Ni. Its volume there is 0.2% larger. Its gap on the k-mesh is then 0.41 eV. That gives a mean electronic permittivity of 8.38 and a static one of 14.7, with the lowest vibration at 152 cm⁻¹. That relaxation, and any run in PBEsol with phonons or Berry phases, count in this record's times, but not in its values."]}, "run_times": {"this_property": ["r²SCAN+U finite-difference Γ-point phonons with their ground state (38 atoms, 128 k-points, spin-polarised): 3.6 h on 16 vCPUs (AMD EPYC).", "r²SCAN+U single point with Berry-phase polarisation, 58 runs (38 atoms, 168 k-points, spin-polarised): 2.0 to 5.8 min each on 16 vCPUs (AMD EPYC), summing to 3.7 h.", "HSE06 single point (38 atoms, 30 k-points, spin-polarised): 29 min on 16 vCPUs (AMD EPYC).", "HSE06 DFPT permittivity and Born charges with their ground state (38 atoms, 30 k-points, further k-points of its own for the field's response, spin-polarised): 45 min on 32 vCPUs (AMD EPYC).", "PBEsol+U single point (38 atoms, 30 k-points, spin-polarised): 87 s on 4 vCPUs (Intel Xeon Platinum 8488C).", "PBEsol+U single point (38 atoms, 30 k-points, spin-polarised): 14 s on 16 vCPUs (Intel Xeon).", "PBEsol+U single point (38 atoms, 128 k-points, spin-polarised): 4 s on one H100 GPU.", "PBEsol+U search for the lowest filling of the orbitals (38 atoms, 9 k-points, spin-polarised, light settings): 29 s on 4 vCPUs (AMD EPYC 9R45).", "PBEsol+U relaxation (38 atoms, 50 k-points, spin-polarised, 6 steps): 74 s on 16 vCPUs (Intel Xeon).", "PBEsol+U single point with band energies, 2 runs (38 atoms, 128 k-points, spin-polarised): 58 s (bands at 59 k-points) and 1.7 min (bands at 205 k-points) on 16 vCPUs (AMD EPYC).", "PBEsol+U single point with band energies (38 atoms, 128 k-points, bands at 30 k-points, spin-polarised): 1.8 min on 4 vCPUs (AMD EPYC 9R45).", "PBEsol+U DFPT Γ-point phonons, permittivity and Born charges with their ground state (38 atoms, 128 k-points, further k-points of its own for the field's response, spin-polarised): 32 min on 16 vCPUs (AMD EPYC).", "Together these used 160 vCPU-hours and 4 s of an H100."]}}